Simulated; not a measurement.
{"formula": "Sr2Sc2O5", "space_group": "P4/mmm", "property": "lattice thermal conductivity", "of": {"temperature_K": 300}, "method": {"name": "harmonic phonons by finite displacements in r²SCAN", "program": "Our DFT code for the forces and phonopy 4.13 for the interpolation, with our own scripts for the force constants and sums", "known_error": "In our tests of r²SCAN, 11 of 136 crystals with a measured structure had an imaginary mode, and in 7 crystals whose lowest mode was at 20i to 73i cm⁻¹, VASP's lay within 9 cm⁻¹ of it."}, "notes": ["The remaining notes are on the crystal's structure and ground state.", "The gap in r²SCAN is typically 20 to 30% too narrow, by our tests."], "caution": "Some of these results are doubtful; see the notes after them.", "values": {"conductivity_W_per_m_K": null}, "structure": {"cell": {"a": 4.071, "c": 7.832}, "sites": [["Sr", "1a", 0, 0, 0], ["Sr", "1b", 0, 0, 0.5], ["Sc", "2h", 0.5, 0.5, 0.2496], ["O", "1c", 0.5, 0.5, 0], ["O", "4i", 0, 0.5, 0.2913]], "relaxed_in": "r²SCAN", "starting_structure": "a calculated one from the Alexandria database"}, "ground_state": {"method": "r²SCAN", "program": "our DFT code", "energy_above_hull_meV_per_atom": 89, "magnetic_order": "none"}, "notes_on_the_results": {"notes": ["No conductivity was calculated, since the Boltzmann equation needs every phonon to be real.", "There are imaginary modes at 11 of the 12 wavevectors that were calculated. The lowest calculated mode is 125i cm⁻¹ at R. It has 95% of its kinetic energy on O. O moves furthest. So the crystal would distort at 0 K, unless zero-point motion prevents it. Heat can make such a structure stable, which harmonic phonons can't show."]}, "run_times": {"this_property": ["Our DFT code, r²SCAN single point, 31 runs: from 11 s (9 atoms, 128 k-points) to 34 s (18 atoms, 64 k-points) on 4 vCPUs (AMD EPYC), summing to 14 min.", "Our DFT code, r²SCAN single point, 26 runs (36 atoms, 32 k-points): 18 to 39 s each on 16 vCPUs (AMD EPYC), summing to 9.7 min.", "Our DFT code, r²SCAN DFPT permittivity and Born charges with their ground state (9 atoms, 128 k-points, further k-points of its own for the field's response): 11 s on 16 vCPUs (AMD EPYC).", "phonopy, phonon spectrum and thermal properties from given force constants (9 atoms): 2 s on 4 vCPUs (AMD EPYC).", "phonopy, phonon density of states from given force constants (9 atoms): 2 s on 4 vCPUs (AMD EPYC).", "Together these used 3.5 vCPU-hours."]}}